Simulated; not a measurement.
{"formula": "Sm2O3", "space_group": "C2/m", "property": "relaxed structure and ground state", "method": {"name": "r²SCAN+D3", "program": "our DFT code", "in_general": "The crystal is relaxed with density functional theory in our DFT code, a plane-wave PAW code, using r²SCAN+D3, with spin. That is r²SCAN, a meta-GGA functional, with the D3(BJ) correction for dispersion forces. DFT starts from a learned potential's guess (PET-MAD or PET-OMat) where that lies near the starting structure, and from the starting structure too where the guess goes far. A few collinear magnetic orders are tried wherever a moment survives, and the relaxation keeps the starting symmetry unless such an order lowers it. All this is at 0 K, for perfectly ordered crystals, without zero-point energy, spin–orbit coupling or a Hubbard U. D3 adds an attraction between pairs of atoms, whose strength goes by their elements and their numbers of neighbours. It is used with Becke–Johnson damping and without its three-body term. D4 has one, but its pair terms differ too, since they depend on charges and have other fitted numbers. In the binding between layers, chains or molecules, that difference outweighed the triples in about half of 38 crystals that we compared. For some elements the pairs' strength can change abruptly with the number of neighbours, which put steps of up to 75 meV per atom in the energies of their measured crystals as we scaled the cells. Such steps turned up with Cr, Mn, Fe, Co, Ni, Ge, Mo, Tc, Ru, Pd, In, Sn, W, Re, Tl and Pb, though seldom with some of them.", "caveats": ["Holding 4f in the core leaves false steps in formation energy. Beyond La's own error against measurement, our sesquioxides in plain r²SCAN are bound too weakly by 0.4 eV for each Pr, 0.25 for Nd and 0.1 for Sm, and too strongly by up to 0.1 for Tb to Er and 0.2 for Tm.", "The steps are smaller in alloys. The energy above competing phases mostly cancels these steps. A frozen 4f shell overstates the lanthanides' contraction. In our r²SCAN tests against measured cells, insulators' volumes were typically 2% too large with Pr or Nd and 1 to 2% too small with Dy to Tm, against 0.5% too large with Y, La or Lu.", "Our PAW files hold the 4f electrons of Sm in the core, as those of a trivalent ion, so its 4f moments and levels are left out unless a method treats that shell by name."]}, "notes": ["Sm is calculated as trivalent, with its 4f electrons held in the core, so their moment and levels are left out. Its PAW file is pslibrary's, regenerated by Quantum ESPRESSO 7.5's atomic code with an added f projector that was set by agreement with VASP.", "Holding 4f in the core leaves false steps in formation energy. Beyond La's own error against measurement, our sesquioxides in plain r²SCAN are bound too weakly by 0.4 eV for each Pr, 0.25 for Nd and 0.1 for Sm, and too strongly by up to 0.1 for Tb to Er and 0.2 for Tm. Gd's and Lu's, with 4f in the valence, are 0.15 and 0.2 too weak on that scale. The steps are smaller in alloys. The energy above competing phases mostly cancels these steps. A frozen 4f shell overstates the lanthanides' contraction. In our r²SCAN tests against measured cells, insulators' volumes were typically 2% too large with Pr or Nd and 1 to 2% too small with Dy to Tm, against 0.5% too large with Y, La or Lu."], "values": {"volume_Å3_per_atom": 14.82, "density_g_per_cm3": 7.81, "band_gap_eV": 4.3, "least_direct_gap_eV": 4.43, "magnetic_order_without_4f_moments": "none"}, "structure": {"cell": {"a": 14.159, "b": 3.608, "c": 8.83, "beta": 99.79}, "sites": [["Sm", "4i", 0.1349, 0, 0.4879], ["Sm", "4i", 0.19, 0, 0.1377], ["Sm", "4i", 0.466, 0, 0.1884], ["O", "2a", 0, 0, 0], ["O", "4i", 0.0266, 0, 0.6556], ["O", "4i", 0.2969, 0, 0.3734], ["O", "4i", 0.3248, 0, 0.0276], ["O", "4i", 0.3709, 0, 0.7147]], "relaxed_in": "r²SCAN+D3", "starting_structure": "a measured one from the Crystallography Open Database", "before_relaxation": {"space_group": "C2/m", "cell": {"a": 14.197, "b": 3.627, "c": 8.856, "beta": 99.99}, "sites": [["Sm", "4i", 0.1346, 0, 0.49], ["Sm", "4i", 0.19, 0, 0.1378], ["Sm", "4i", 0.4663, 0, 0.1879], ["O", "2a", 0, 0, 0], ["O", "4i", 0.0259, 0, 0.6562], ["O", "4i", 0.2984, 0, 0.3738], ["O", "4i", 0.325, 0, 0.0265], ["O", "4i", 0.3711, 0, 0.7136]]}}, "measured": ["Measured at an unlisted temperature: a = 14.197 Å, b = 3.627 Å, c = 8.856 Å and β = 99.99° (Schleid and Meyer, Journal of the Less-Common Metals 149, 73, 1989; COD 1530724). The relaxed volume is 1.0% smaller. In the measured cell, the relaxed fractional coordinates put every atom within 0.03 Å of its measured place."], "notes_on_the_results": {"notes": ["Relaxed Sm₂O₃: space group C2/m, 15 atoms in the primitive cell, 14.82 Å³ per atom, 7.81 g/cm³", "Neighbours: Sm1 and Sm2 have 7 O at 2.28 to 2.76 Å. Sm3 has 7 O (6 at 2.25 to 2.55 and 1 at 3.12 Å). O1 has 6 Sm (4 at 2.55 and 2 at 2.76 Å). O2 has 4 Sm (2 at 2.26, 1 at 2.31 and 1 at 2.42 Å). O3 has 5 Sm (3 at 2.30 to 2.36, 1 at 2.66 and 1 at 3.12 Å). O4 has 4 Sm (1 at 2.25, 1 at 2.28 and 2 at 2.31 Å). O5 has 5 Sm (1 at 2.32, 2 at 2.47 and 2 at 2.53 Å). The shortest Sm–Sm distance is 3.32 Å.", "Formation energy: −3.762 eV per atom, from rhombohedral Sm (space group R-3m) and O₂ molecules.", "Magnetism: no moments survive from a start with parallel spins. Sm's 4f moment is left out, since its 4f electrons are held in the core.", "Band gap (r²SCAN+D3): 4.30 eV, indirect, from Γ to the zone-boundary point k = (1, 0, 0). The least direct gap is 4.43 eV, at a point near k = (0.88, 0, −0.06). Here k is in the reciprocal axes of the conventional cell."]}, "run_times": {"this_calculation": ["Our DFT code, r²SCAN+D3 single point (15 atoms, 60 k-points, spin-polarised): 68 s on 4 vCPUs (Intel Xeon).", "Our DFT code, r²SCAN+D3 single point (15 atoms, 200 k-points): 6 s on 16 vCPUs (AMD EPYC).", "Our DFT code, r²SCAN+D3 relaxation (15 atoms, 60 k-points, 7 steps): 12 s on 16 vCPUs (AMD EPYC).", "Our DFT code, r²SCAN+D3 single point with band energies (15 atoms, 60 k-points, bands at 88 k-points): 5 s on 16 vCPUs (AMD EPYC).", "Our DFT code, r²SCAN+D3 single point with band energies, 2 runs (15 atoms, 60 k-points): 14 s (bands at 32 k-points) and 21 s (bands at 11 k-points) on 4 vCPUs.", "s-dftd3, D3 dispersion energies at several volumes (15 atoms): 1 s on 4 vCPUs (AMD EPYC).", "Together these used 13 vCPU-minutes."]}}